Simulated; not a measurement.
{"formula": "Ge7Si25", "space_group": "P1", "property": "pair of antisites", "of": {"defect": "Ge and Si on each other's sites", "charge": 0}, "method": {"name": "r²SCAN supercell, relaxed in a fixed cell", "program": "dft", "known_error": "It wasn't checked against measurement; in our tests larger cells changed it by up to 0.52 eV, and may change it by more where the two atoms aren't neighbours or leave their sites."}, "notes": ["Two nearby atoms of unlike elements, from among Ge and Si, were exchanged in a supercell of 96 atoms that repeats every 11.0 Å, and all atoms were relaxed in the fixed cell.", "Only the neutral defect was calculated, though in a crystal with a gap a charged one may cost less.", "An element's sites are numbered in the order in which the structure lists them."], "structure": {"cell": {"a": 6.721, "b": 6.722, "c": 15.523, "alpha": 90, "beta": 90, "gamma": 70.53}, "sites": [["Ge", "1a", 0, 0, 0], ["Ge", "1a", 0.0003, 0.5004, 0.1248], ["Ge", "1a", 0.3725, 0.873, 0.7513], ["Ge", "1a", 0.3789, 0.8723, 0.2521], ["Ge", "1a", 0.8712, 0.3775, 0.2544], ["Ge", "1a", 0.8729, 0.3722, 0.751], ["Ge", "1a", 0.9951, 0.9949, 0.2534], ["Si", "1a", -0.0001, 0.4999, 0.3804], ["Si", "1a", -0.0005, 0.4994, 0.625], ["Si", "1a", -0.0003, 0.4998, 0.8767], ["Si", "1a", 0.3733, 0.3736, 0.3782], ["Si", "1a", 0.373, 0.3732, 0.6259], ["Si", "1a", 0.3732, 0.3735, 0.8771], ["Si", "1a", 0.3729, 0.8734, 0.5022], ["Si", "1a", 0.3786, 0.8727, 0.0012], ["Si", "1a", 0.3792, 0.3729, 0.1258], ["Si", "1a", 0.4953, 0.4953, 0.2525], ["Si", "1a", 0.4949, 0.4948, 0.7514], ["Si", "1a", 0.5003, 0.0002, 0.1249], ["Si", "1a", 0.4998, -0.0002, 0.3795], ["Si", "1a", 0.4995, -0.0004, 0.625], ["Si", "1a", 0.4999, -0.0003, 0.8775], ["Si", "1a", 0.5, 0.4998, 0.0009], ["Si", "1a", 0.4995, 0.4995, 0.5021], ["Si", "1a", 0.8705, 0.8768, 0.1257], ["Si", "1a", 0.8716, 0.3773, 0.9991], ["Si", "1a", 0.8722, 0.8719, 0.3808], ["Si", "1a", 0.8722, 0.8718, 0.8747], ["Si", "1a", 0.8733, 0.3726, 0.5026], ["Si", "1a", 0.8728, 0.8726, 0.6259], ["Si", "1a", 0.9948, 0.9947, 0.7506], ["Si", "1a", 0.9995, 0.9994, 0.503]], "relaxed_in": "r²SCAN", "starting_structure": "a calculated one from the Open Quantum Materials Database"}, "values": {"energy_to_exchange_two_nearby_atoms_eV": -0.01}, "ground_state": {"method": "r²SCAN", "program": "dft", "energy_above_hull_meV_per_atom": 6, "magnetic_order": "none"}, "notes_on_the_results": {"notes": ["The cheapest pair is Ge7–Si17 (5.47 Å), whose exchange takes −0.01 eV. Since that is below zero, the crystal is lower with some atoms exchanged than in this order.", "The mean distance to the atoms that were nearest to each site goes from 2.41 to 2.37 Å with Si on Ge7's site (2 Ge and 2 Si) and from 2.37 to 2.40 Å with Ge on Si17's site (4 Si).", "The crystal's gap in r²SCAN is 0.71 eV, and the swap leaves no level deep in it, and no free electrons or holes.", "A learned potential (PET-OMat) gave DFT its first guesses, and found no other low minimum by pushing the atoms around this pair, leaving aside any in which it goes back. Also relaxed: Ge1–Si11 (5.47 Å), at the same energy; Ge6–Si17 (4.53 Å), at the same energy; Ge6–Si11 (2.40 Å), at the same energy; Ge5–Si9 (3.87 Å), at the same energy; Ge5–Si9 (3.95 Å), at the same energy; Ge5–Si17 (4.51 Å), at the same energy; Ge7–Si14 (6.66 Å), at the same energy; Ge7–Si14 (6.70 Å), at the same energy; Ge1–Si14 (6.72 Å), at the same energy; Ge5–Si14 (7.07 Å), at the same energy; Ge2–Si17 (6.75 Å), at the same energy; Ge7–Si13 (3.85 Å), at the same energy; and 87 more. Further pairs were relaxed only with that potential, which can't rule out Ge4–Si17 (4.54 Å), Ge2–Si4 (4.59 Å), Ge2–Si6 (4.51 Å) and 119 more.", "The remaining notes are on the crystal's structure and ground state.", "At its size, the gap in r²SCAN is typically 20 to 40% too narrow, by our tests, and can be under half the real one."]}, "run_times": {"this_property": ["The learned potential PET-OMat, relaxations of a supercell with an antisite pair (96 atoms, 222 defect positions): 5.4 min on 16 vCPUs (AMD EPYC).", "r²SCAN relaxation in a fixed cell, 101 runs (96 atoms, 8 k-points): from 27 s to 2.9 min (both of those: 4 steps) on 16 vCPUs, summing to 1.8 h.", "r²SCAN single point, 302 runs: from 18 s (32 atoms, 24 k-points) to 4.0 min (96 atoms, 8 k-points, spin-polarised) on 16 vCPUs, summing to 8.8 h.", "Together these used 170 vCPU-hours.", "Its runs, timed or not, include those on the perfect crystal."]}}